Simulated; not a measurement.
{"series": "the step H in the O vacancy + H on a nearby anion → the vacancy + H₂, in a cell of charge +2, at the O vacancy of amorphous InGaZn₄O₇ in a stack of amorphous Al₂O₃ on amorphous InGaZn₄O₇, by its depth at interface 2, amorphous InGaZn₄O₇ over amorphous Al₂O₃", "what_changes": "its depth, and with it the local bonds and strain, which differ from site to site", "about": "These values are gathered from the members' own records, and the series may have further members that aren't given here. A pair of members is compared in the methods that have both. The methods disagree on it if two put it in opposite orders, each by more than any stated margin, and it's otherwise too close to tell if one is within that margin. Signs are counted likewise. A percentage is null where the mean size is within the margin. Agreement between methods doesn't show that they're right.", "quantities": [{"quantity": "the barrier from the start, in eV", "methods_and_checks": ["Plane-wave PAW DFT, with waves that fade out about a cutoff of 510 eV and end at 561, the one k-point (¼, ¼, ¼) and 0.01 eV of Gaussian smearing. A learned potential proposed each route, and r²SCAN and HSE06 each relaxed its ends and its elastic band, unless a member's note says otherwise. The other hybrids are single points on HSE06's path, and the other functionals on r²SCAN's. Each member has its own lowest route, so the partner atoms can differ, as well as what the series changes. A route has a start and an end. Each is this route's own local minimum, with the reactants or the products side by side, and their lowest form can lie well under it. Against 10 measured activation energies of H₂'s reaction with dangling bonds and of the H's loss, with zero-point terms, HSE06 was 0.35 eV off on average (16% of their size). That missed our marks, but beat predicting no change between like cases. The others' mean misses were: HISS 0.36 eV (17%), r²SCAN 0.39 eV (18%). At the Si and Ge of a channel, its barriers counted from H₂ in the gas were on average 0.33 eV too low (21%), and its energies to free an H atom 0.48 eV too high (18%). Some of the measured barriers count from H₂ dissolved in the oxide, which could move that first error by 0.1 eV (6%) either way. Those are all in Si, SiGe, SiC or SiO₂, and no other material's, passivant's or step's energy was checked."], "members": [{"member": "at a depth of 0.2 Å (O113, which was bonded to one Al, one In and one Zn)", "HSE06": 0.83, "HISS": 0.91, "r²SCAN": 0.73}, {"member": "at a depth of 1.4 Å (O226, which was bonded to two In and two Zn)", "note": "The two paths differ in whether Ga11–O108 changes, so some of the functionals' spread may come from that.", "HSE06": 0.99, "HISS": 1.06, "r²SCAN": 0.89}, {"member": "at a depth of 2.6 Å (O139, which was bonded to three In)", "note": "In r²SCAN another route's start, with the reactants placed otherwise, lies 0.65 eV under this one's, so the barrier from there is that much higher.", "HSE06": 0.46, "HISS": 0.47, "r²SCAN": 0.38}, {"member": "at a depth of 6.7 Å (O71, which was bonded to one Ga, one In and one Zn)", "note": "In HSE06 and r²SCAN an atom over 5 Å away moves by over 0.4 Å between the ends, so the energies may include a change in the stack itself. The two paths differ in whether Zn47–O139 changes, so some of the functionals' spread may come from that.", "HSE06": 1.5, "HISS": 1.56, "r²SCAN": 1.56}], "agreement": {"margin": 0.05, "all methods": {"on_each_member's_sign": {"agree": 4, "disagree": 0}, "on_each_pair's_order": {"agree": 6, "disagree": 0}}, "HISS against HSE06": {"on_each_member's_sign": {"agree": 4, "disagree": 0}, "on_each_pair's_order": {"agree": 6, "disagree": 0}, "mean_difference": 0.055, "mean_absolute_difference_as_percent_of_the_mean_size": 5.8, "mean_absolute_difference_in_changes_between_members_as_percent_of_their_mean_size": 6.7}, "r²SCAN against HSE06": {"on_each_member's_sign": {"agree": 4, "disagree": 0}, "on_each_pair's_order": {"agree": 6, "disagree": 0}, "mean_difference": -0.055, "mean_absolute_difference_as_percent_of_the_mean_size": 9.0, "mean_absolute_difference_in_changes_between_members_as_percent_of_their_mean_size": 15.2}}}, {"quantity": "the reverse barrier, in eV", "methods_and_checks": ["Plane-wave PAW DFT, with waves that fade out about a cutoff of 510 eV and end at 561, the one k-point (¼, ¼, ¼) and 0.01 eV of Gaussian smearing. A learned potential proposed each route, and r²SCAN and HSE06 each relaxed its ends and its elastic band, unless a member's note says otherwise. The other hybrids are single points on HSE06's path, and the other functionals on r²SCAN's. Each member has its own lowest route, so the partner atoms can differ, as well as what the series changes. A route has a start and an end. Each is this route's own local minimum, with the reactants or the products side by side, and their lowest form can lie well under it. Against 10 measured activation energies of H₂'s reaction with dangling bonds and of the H's loss, with zero-point terms, HSE06 was 0.35 eV off on average (16% of their size). That missed our marks, but beat predicting no change between like cases. The others' mean misses were: HISS 0.36 eV (17%), r²SCAN 0.39 eV (18%). At the Si and Ge of a channel, its barriers counted from H₂ in the gas were on average 0.33 eV too low (21%), and its energies to free an H atom 0.48 eV too high (18%). Some of the measured barriers count from H₂ dissolved in the oxide, which could move that first error by 0.1 eV (6%) either way. Those are all in Si, SiGe, SiC or SiO₂, and no other material's, passivant's or step's energy was checked."], "members": [{"member": "at a depth of 0.2 Å (O113, which was bonded to one Al, one In and one Zn)", "HSE06": 0.88, "HISS": 0.94, "r²SCAN": 0.87}, {"member": "at a depth of 1.4 Å (O226, which was bonded to two In and two Zn)", "note": "The two paths differ in whether Ga11–O108 changes, so some of the functionals' spread may come from that.", "HSE06": 0.38, "HISS": 0.47, "r²SCAN": 0.35}, {"member": "at a depth of 2.6 Å (O139, which was bonded to three In)", "note": "In r²SCAN another route's start, with the reactants placed otherwise, lies 0.65 eV under this one's, so the barrier from there is that much higher.", "HSE06": 0.44, "HISS": 0.48, "r²SCAN": 0.43}, {"member": "at a depth of 6.7 Å (O71, which was bonded to one Ga, one In and one Zn)", "note": "In HSE06 and r²SCAN an atom over 5 Å away moves by over 0.4 Å between the ends, so the energies may include a change in the stack itself. The two paths differ in whether Zn47–O139 changes, so some of the functionals' spread may come from that.", "r²SCAN": 0.75}]}, {"quantity": "the reaction energy, in eV", "methods_and_checks": ["Plane-wave PAW DFT, with waves that fade out about a cutoff of 510 eV and end at 561, the one k-point (¼, ¼, ¼) and 0.01 eV of Gaussian smearing. A learned potential proposed each route, and r²SCAN and HSE06 each relaxed its ends and its elastic band, unless a member's note says otherwise. The other hybrids are single points on HSE06's path, and the other functionals on r²SCAN's. Each member has its own lowest route, so the partner atoms can differ, as well as what the series changes. A route has a start and an end. Each is this route's own local minimum, with the reactants or the products side by side, and their lowest form can lie well under it. Against 10 measured activation energies of H₂'s reaction with dangling bonds and of the H's loss, with zero-point terms, HSE06 was 0.35 eV off on average (16% of their size). That missed our marks, but beat predicting no change between like cases. The others' mean misses were: HISS 0.36 eV (17%), r²SCAN 0.39 eV (18%). At the Si and Ge of a channel, its barriers counted from H₂ in the gas were on average 0.33 eV too low (21%), and its energies to free an H atom 0.48 eV too high (18%). Some of the measured barriers count from H₂ dissolved in the oxide, which could move that first error by 0.1 eV (6%) either way. Those are all in Si, SiGe, SiC or SiO₂, and no other material's, passivant's or step's energy was checked."], "members": [{"member": "at a depth of 0.2 Å (O113, which was bonded to one Al, one In and one Zn)", "HSE06": -0.05, "HISS": -0.03, "r²SCAN": -0.14}, {"member": "at a depth of 1.4 Å (O226, which was bonded to two In and two Zn)", "note": "The two paths differ in whether Ga11–O108 changes, so some of the functionals' spread may come from that."}, {"member": "at a depth of 2.6 Å (O139, which was bonded to three In)", "note": "In r²SCAN another route's start, with the reactants placed otherwise, lies 0.65 eV under this one's, so the barrier from there is that much higher.", "HSE06": 0.02, "HISS": -0.01, "r²SCAN": -0.05}, {"member": "at a depth of 6.7 Å (O71, which was bonded to one Ga, one In and one Zn)", "note": "In HSE06 and r²SCAN an atom over 5 Å away moves by over 0.4 Å between the ends, so the energies may include a change in the stack itself. The two paths differ in whether Zn47–O139 changes, so some of the functionals' spread may come from that.", "HSE06": 0.92, "HISS": 0.92, "r²SCAN": 0.82}]}]}